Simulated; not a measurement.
{"formula": "ZrOSe", "space_group": "P2_13", "property": "second-order optical susceptibility", "method": {"name": "r²SCAN perturbation theory to third order, for the electrons at low frequency with the ions held", "program": "The DFT code, with our own scripts for the figures over directions", "known_error": "In our tests on 17 crystals with gaps over 1.5 eV in r²SCAN, a main entry was typically 15% from the one measured with infrared light and at worst 3 times it, in NaNO₂, and small entries were far rougher."}, "notes": ["The response has local fields but no excitons, and keeps r²SCAN's own gap, which is about 2.5 eV on its k-mesh, though a mesh can miss the band edges.", "d is half of χ⁽²⁾, in Voigt's notation with x, y and z along a, b and c. Symmetry, and Kleinman's at low frequency, gives the entries that aren't listed, and all change sign in the inverted crystal.", "A powder's d is Kurtz and Perry's root mean square over orientations, which ignores phase matching. The largest d is a size, without its sign.", "A direction in square brackets is a lattice vector's.", "The remaining notes are on the crystal's structure and ground state.", "The gap in r²SCAN is typically 20 to 30% too narrow, by our tests."], "values": {"powder_d_pm_per_V": 31.4, "largest_d_with_pump_and_harmonic_polarised_alike_pm_per_V": 42.9, "light_polarised_for_that_d": "along [111]", "d_pm_per_V": {"d14": 37.1}, "refractive_index": 2.865, "miller_ratio_pm_per_V": 0.084}, "structure": {"cell": {"a": 5.845}, "sites": [["Zr", "4a", 0.0779, 0.0779, 0.0779], ["O", "4a", 0.6504, 0.6504, 0.6504], ["Se", "4a", 0.3413, 0.3413, 0.3413]], "relaxed_in": "r²SCAN", "starting_structure": "a calculated one from the Materials Project"}, "ground_state": {"method": "r²SCAN", "program": "dft", "energy_above_hull_meV_per_atom": 34, "magnetic_order": "none"}, "notes_on_the_results": {"notes": ["Miller's ratio is the powder's d over the cube of the mean linear susceptibility. The run bounds its own numerical error at 0.01 pm/V in an entry of d.", "The remaining notes are on the crystal's structure and ground state.", "An estimate puts this formula's other structure higher. It rests on a stored DFT result in the DFT code's r²SCAN+rVV10, shifted by a fit to the scale of the DFT code's r²SCAN. Only the shift depends on a structure that a learned potential relaxed."]}, "run_times": {"this_property": ["r²SCAN DFPT Raman tensors and χ⁽²⁾ with their ground state (12 atoms, 4×4×4 k-mesh, further k-points of its own for the field's response): 25 s on 16 vCPUs (AMD EPYC)."]}}